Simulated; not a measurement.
{"formula": "ScCr2C2", "space_group": "Fddd", "property": "Bader charges", "method": {"name": "r²SCAN, with Bader's analysis of the density", "program": "our DFT code", "known_error": "In our tests on over 100 crystals, our DFT code's and VASP's mean charges of an element differed by 0.01 e in the median, and by about 0.3 e at most, in perchlorates, where our DFT code's match a calculation with all the electrons."}, "notes": ["A Bader charge is not an oxidation state: in a salt it's usually smaller, and in an alloy it also counts how the atoms share the space.", "Our own script averages the atoms' charges, and gives any maximum of the density on a bond between two like atoms of a non-metal or metalloid to those atoms.", "Electrons between the atoms, as in an electride, count as an atom's unless the density has a maximum there.", "The remaining notes are on the crystal's structure and ground state.", "r²SCAN puts the magnetic metals Cr, Fe and Co too low in energy beside many of their compounds, so one that has been made can seem unstable, most of all where that element is among its competing phases.", "r²SCAN can give a metal moments that are too large, or that the real one lacks, and can choose the wrong order."], "values": {"mean_charges_e": {"Sc": 1.62, "Cr": 0.94, "C": -1.75}, "mean_basin_volumes_Å3": {"Sc": 10.3, "Cr": 9.7, "C": 13.0}}, "structure": {"origin_choice": 2, "cell": {"a": 6.469, "b": 8.177, "c": 8.419}, "sites": [["Sc", "8a", 0.125, 0.125, 0.125], ["Cr", "16g", 0.125, 0.125, 0.49], ["C", "16f", 0.125, 0.4106, 0.125]], "relaxed_in": "r²SCAN", "starting_structure": "a calculated one from the Alexandria database"}, "ground_state": {"method": "r²SCAN", "program": "our DFT code", "energy_above_hull_meV_per_atom": 73, "magnetic_order": "antiferromagnetic"}, "run_times": {"this_property": ["Our DFT code, r²SCAN single point with Bader charges (10 atoms, 768 k-points, spin-polarised): 72 s on 16 vCPUs (AMD EPYC)."]}}